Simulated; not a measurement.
{"formula": "Tl2SeO4", "space_group": "Pnma", "property": "the elastic constants, and the bulk, shear and Young's moduli", "method": {"name": "small strains, starting from the crystal as relaxed in BLYP", "program": "our DFT code", "run_in": "BLYP", "as_run": ["Our DFT code strained the relaxed crystal, in BLYP."], "in_general": "The cell is strained slightly along each independent direction, its atoms are relaxed, and the elastic constants are read from the stresses, in the ground state's own method and magnetic order. The moduli are Hill's means for a dense polycrystal at 0 K. They say how a perfect crystal gives at first, and nothing of when it yields or breaks. Our DFT code, VASP or ABINIT gives the forces and stresses, and our own scripts fit the constants to them. Outside our DFT code they also relax the atoms, and they correct VASP's stress for its cutoff."}, "notes": ["Our DFT code strained the relaxed crystal, in BLYP."], "caution": "Some of these results are doubtful; see the notes after them.", "values": {"bulk_modulus_in_GPa": null, "shear_modulus_in_GPa": null, "Young's_modulus_in_GPa": null}, "structure": {"cell": {"a": 8.443, "b": 6.624, "c": 11.578}, "sites": [["Tl", "4c", -0.0704, 0.25, 0.1782], ["Tl", "4c", 0.3436, 0.25, 0.9361], ["Se", "4c", 0.3381, 0.25, 0.6339], ["O", "4c", 0.1869, 0.25, 0.5392], ["O", "4c", 0.5093, 0.25, 0.5589], ["O", "8d", 0.3305, 0.0449, 0.7214]], "relaxed_in": "BLYP", "starting_structure": "a measured one from the Crystallography Open Database"}, "notes_on_the_results": {"notes": ["Stiffness: a strain of about 1% moves atoms by up to 0.53 Å, and that cell ends about 2 meV per atom below the relaxed crystal. So the crystal is unstable, or only a small barrier keeps it from a lower structure, and there are no reliable elastic constants. Atoms of the site O1 move furthest, one of them roughly along b, under the strain ε₃ = +1%, ε₆ = −1.5% (x along a and y in the plane of a and b).", "A linear fit to the stresses all the same gives, in GPa, C₁₁ = 35.5, C₁₂ = 7.8, C₁₃ = 6.7, C₂₂ = 16.7, C₂₃ = 6.1, C₃₃ = 11.9, C₄₄ = −7.3, C₅₅ = 3.8, C₆₆ = −9.0 (atoms relaxed under strains of about 1%, x along a and y in the plane of a and b). By those the crystal would be mechanically unstable. These numbers may be far off, and don't count as results.", "That fit includes the lower structure's stress, so its numbers aren't this crystal's."]}, "run_times": {"this_calculation": ["Our DFT code, BLYP relaxation in a fixed cell for the elastic constants, 6 runs (28 atoms, 36 k-points): from 20 s (6 steps) to 32 s (8 steps) on 16 vCPUs (AMD EPYC), summing to 2.5 min."]}}